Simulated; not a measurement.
{"property": "hyperfine couplings of a paramagnetic defect, as ESR and ENDOR would see them", "host": "germanium", "formula": "Ge", "defect": "Bi on a site of Ge next to a vacancy of Ge", "symbol": "Bi_Ge–v_Ge", "charge": -1, "spin_S": "1", "method": "Every coupling is calculated by DFT, and not measured, in the plane-wave PAW program VASP 6.6.1 (a patched build), with the tensors as in Szász, Hornos, Marsman and Gali (Phys. Rev. B 88, 075202). Each is under its method's name: the screened hybrid HSE06; DD-PBE0, an unscreened hybrid with a share of 1/ε∞ = 0.065 of exact exchange (with ε∞ from HSE06 in our DFT code); the meta-GGA r²SCAN; or the GGA PBEsol. With less exact exchange a trapped carrier tends to spread further. The cell has 216 sites, on the measured lattice (at 298 K, doi:10.1107/S0021889875010965), with one mean-value k-point, a cutoff of 400 eV and the PAW files Bi_d and Ge_GW. The starting structure and the spin came from an earlier search over sites, shapes and spins, in r²SCAN and HSE06 in our DFT code. HSE06 relaxed it at that spin, aiming at forces under 0.05 eV/Å. Each method was then made self-consistent at that one structure and spin, from HSE06's orbitals. To show the one k-point's error, which is probably smaller in the hybrids, PBEsol was also run on a 2×2×2 Monkhorst–Pack mesh. It leaves out the frozen core's polarisation at Bi and Ge. No quadrupole coupling is given for Bi and Ge, as the field gradient there depends too much on the PAW file or on spin–orbit coupling. No zero-field splitting is given, since this method can't give one for spins on heavier atoms or on separate anions. The calculation is scalar-relativistic, with no spin–orbit coupling, and so has no g shift and no orbital term. It has no vibrations either. Nuclear spins, moments and abundances are from EasySpin's table, after Stone (IAEA INDC(NDS)-0658 and 0650).", "lab_check": "For nuclei other than transition-metal guests' own, the method passed its check against 73 measured couplings of 45 centres: HSE06's median error in a coupling's size was 7%, with 65 within 30%. DD-PBE0's was 7%, r²SCAN's 10% and PBEsol's 19%. HSE06's median error in 16 measured quadrupole couplings' sizes was 8%, and 58 of 71 centres had the point group of their source's model. Signs weren't checked, and many of the measured values were read from abstracts or from others' tables. Another 8 measured centres have no finished calculation.", "known_error": "In tests in HSE06 on a few centres, the largest coupling of the atom with the most spin changed by up to 7% in a cell twice as large (5 centres, in SiC, AlN, Si₃N₄ and HfO₂), by up to 3% with a higher cutoff and finer grids (9 centres), and by under 1% when relaxed further (10). In the first two of those tests, weaker couplings changed by up to 11% and 6%. All of those were at the Γ point. For five more centres in smaller cells of InGaZnO₄, In₂O₃ and ZnO, three of them at a mean-value point, the higher cutoff and finer grids changed none by over 4%. In narrower gaps the spin reaches further, and the errors are larger: for Se⁺ in Si, in PBEsol, 512 sites on a mesh changed the nearest Si's coupling by about 20%, and a weaker one by over a factor of two. Each PAW file was tested on a few small radicals or free ions, against all-electron X2C in PySCF in the same functional, with the coupling's operator by our own code. Each isotope below has VASP's error in a for the worst test with s-like spin, and for the worst with pure p or d spin, whose a comes from polarisation alone, where there was such a test. Those errors are percentages of the all-electron HSE06 value, and a positive one lies on the side away from zero. With p or d spin, much of r²SCAN's and PBEsol's difference from HSE06 in a is this error in the core's treatment, so b and the atoms' spins compare the functionals more fairly. The field gradients weren't tested in that way. Quadrupole couplings of B, Zn, Ga, Ge and In may be somewhat off. Searching 61 defects again, with three times the random moves, found a lower state at 7 of their 183 stable charges (4%).", "definitions": "Couplings are for H = S·A·I, with the state's whole spin S, and include the sign of the isotope's magnetic moment. The isotropic part a is the contact term. The axial part b is half of the dipolar principal value of largest size, so an axial tensor has a + 2b along its axis and a − b across it. At g = 2, 28.0 MHz splits a line by 1 mT. Vzz is the electric field gradient's principal value of largest size, and η is |Vxx − Vyy|/|Vzz|. In the methods other than HSE06, b and Vzz are from the principal values whose axes lie nearest to HSE06's. An atom's spin is the net spin, in electrons, of all the space that is nearer to it than to any other atom, so a vacancy's is shared among its neighbours. The parts by angular momentum are those within its PAW sphere, which misses much of a diffuse orbital and can take in some of a neighbour's. Places are in Å from the defect's middle. They and the axes are in the Cartesian frame of the primitive cell below. A small v is a vacancy.", "notes": ["Another state, with S = 0, was relaxed too, though not fully, and in HSE06 lies 0.06 eV above this one, which is too close to tell which is the ground state.", "In HSE06 18% of the net spin lies on the half of the cell's atoms that are furthest from the defect and from its main spins, so its couplings probably depend on the cell's size.", "In PBEsol on the mesh a level is partly filled, or a filled one lies above an empty one, so there the state isn't a gapped ground state at this spin."], "structure_in_HSE06": {"in_words": "One Bi lies 0.68 Å from a 4-fold site of Ge, with 6 Ge at 2.76 to 3.26 Å. A 4-fold site of Ge is empty, 1.77 Å from the Bi.", "atoms_as_element_x_y_z_spin": ["Bi -0.51 -0.51 0.51 0.00", "Ge -0.73 1.78 -1.79 0.23", "Ge 1.78 -0.73 -1.79 0.23", "Ge 1.78 1.78 0.74 0.23", "Ge -2.32 0.53 2.32 0.04", "Ge 0.52 -2.32 2.32 0.04", "Ge -2.32 -2.32 -0.53 0.04"]}, "spin_on_all_atoms_by_element": {"HSE06": {"Bi": 0.0, "Ge": 2.0}, "DD-PBE0": {"Bi": 0.01, "Ge": 1.99}, "r²SCAN": {"Bi": -0.01, "Ge": 2.01}, "PBEsol": {"Bi": 0.01, "Ge": 1.99}, "PBEsol on the mesh": {"Bi": 0.03, "Ge": 1.97}}, "isotopes": {"²⁰⁹Bi": {"I": "9/2", "γ/2π_MHz/T": 6.962, "Q_barn": -0.516, "natural_abundance_percent": 100.0, "tests_on_radicals": {"with s-like spin": {"all_electron_a_in_HSE06_MHz": 4787, "VASP's_error_percent": {"HSE06": 11, "r²SCAN": 16, "PBEsol": 15}}, "with pure p spin": {"all_electron_a_in_HSE06_MHz": -1416, "VASP's_error_percent": {"HSE06": 11, "r²SCAN": 11, "PBEsol": 9}}, "VASP's_error_in_b_in_HSE06_percent": 3}}, "⁷³Ge": {"I": "9/2", "γ/2π_MHz/T": -1.49, "Q_barn": -0.19, "natural_abundance_percent": 7.73, "tests_on_radicals": {"with s-like spin": {"all_electron_a_in_HSE06_MHz": -209, "VASP's_error_percent": {"HSE06": 1, "r²SCAN": -2, "PBEsol": 1}}, "with pure p spin": {"all_electron_a_in_HSE06_MHz": -60.2, "VASP's_error_percent": {"HSE06": -3, "r²SCAN": -14, "PBEsol": 0}}, "VASP's_error_in_b_in_HSE06_percent": 1}}}, "about_the_shells": "No symmetry was imposed on the runs. The approximate point group has those of the crystal's operations that keep the nearby atoms within 0.07 Å (0.2 Å in a flexible network, if its bonds match), and the main spins and their couplings within 15%, in HSE06 or on a mesh if one was run. Spins and tensors are averaged over it, since the supercell and its k-point often have less symmetry than the defect. Where they split like nuclei by more than that, the group found is too low. A shell is the nuclei of one element that lie about as far from the defect's middle and whose principal values match within about 5% of the largest, by symmetry or by chance. Its values are their mean, and its place, neighbours and axis are those of one of them. Only the defect's own atoms, those with the most spin and the most strongly coupled are given, and none that lies nearly as close to the defect's image in the next cell. The values are for one frozen structure, whose spin can be gathered on fewer atoms than ESR finds. A real centre that hops or tunnels between like distortions shows their average, and one on another of the host's sites may differ.", "approximate_point_group": "C3v", "shells": [{"nucleus": "²⁰⁹Bi", "count": 1, "role": "the defect's own", "caution": "Some of these results are doubtful; see the notes after them.", "place_Å": "-0.51 -0.51 0.51", "from_the_nearest_atom_with_the_most_spin_Å": 3.25, "neighbours": "3 Ge at 2.76 Å", "spin_on_each_atom": {"HSE06": -0.004, "DD-PBE0": 0.008, "r²SCAN": -0.008, "PBEsol": 0.014, "PBEsol on the mesh": 0.031}, "spin_in_its_sphere_in_HSE06": {"s": -0.001, "p": -0.025, "d": 0.012}, "isotropic_a_MHz": {"HSE06": 19.5, "DD-PBE0": 5.83, "r²SCAN": 138, "PBEsol": -12.1, "PBEsol on the mesh": 592}, "axial_b_MHz": {"HSE06": 3.76, "DD-PBE0": 1.32, "r²SCAN": 1.22, "PBEsol": 0.46, "PBEsol on the mesh": 7.71}, "principal_values_in_HSE06_MHz": [27.0, 15.7, 15.7], "axis_of_b_in_HSE06": "0.58 0.58 -0.58", "notes_on_the_results": {"caution": ["Between the one k-point and the mesh, PBEsol differs by over a third in this shell's largest hyperfine coupling, so every method is rough there."]}}, {"nucleus": "⁷³Ge", "count": 3, "role": "the one with the most spin in HSE06", "place_Å": "1.78 1.78 0.74", "neighbours": "3 Ge at 2.47 to 2.49 Å", "spin_on_each_atom": {"HSE06": 0.228, "DD-PBE0": 0.178, "r²SCAN": 0.199, "PBEsol": 0.152, "PBEsol on the mesh": 0.131}, "spin_in_its_sphere_in_HSE06": {"s": 0.04, "p": 0.099, "d": 0.001}, "isotropic_a_MHz": {"HSE06": -70.8, "DD-PBE0": -55.2, "r²SCAN": -61.1, "PBEsol": -48.6, "PBEsol on the mesh": -39.2}, "axial_b_MHz": {"HSE06": -5.2, "DD-PBE0": -3.89, "r²SCAN": -4.64, "PBEsol": -3.15, "PBEsol on the mesh": -2.59}, "principal_values_in_HSE06_MHz": [-81.2, -65.7, -65.5], "axis_of_b_in_HSE06": "0.56 0.56 0.61"}, {"nucleus": "⁷³Ge", "count": 6, "place_Å": "-2.27 0.54 -3.30", "from_the_nearest_atom_with_the_most_spin_Å": 2.49, "neighbours": "4 Ge at 2.45 to 2.49 Å", "spin_on_each_atom": {"HSE06": 0.047, "DD-PBE0": 0.043, "r²SCAN": 0.043, "PBEsol": 0.04, "PBEsol on the mesh": 0.031}, "spin_in_its_sphere_in_HSE06": {"s": 0.003, "p": 0.023, "d": 0.002}, "isotropic_a_MHz": {"HSE06": -3.91, "DD-PBE0": -3.57, "r²SCAN": -4.49, "PBEsol": -3.7, "PBEsol on the mesh": -2.85}, "axial_b_MHz": {"HSE06": -1.31, "DD-PBE0": -1.12, "r²SCAN": -1.21, "PBEsol": -1.0, "PBEsol on the mesh": -0.65}, "principal_values_in_HSE06_MHz": [-6.54, -2.76, -2.42], "axis_of_b_in_HSE06": "0.66 0.40 0.64"}, {"nucleus": "⁷³Ge", "count": 3, "place_Å": "0.52 -2.32 2.32", "from_the_nearest_atom_with_the_most_spin_Å": 4.58, "neighbours": "3 Ge at 2.44 to 2.45 Å and 1 Bi at 2.76 Å", "spin_on_each_atom": {"HSE06": 0.042, "DD-PBE0": 0.037, "r²SCAN": 0.043, "PBEsol": 0.034, "PBEsol on the mesh": 0.039}, "spin_in_its_sphere_in_HSE06": {"s": 0.003, "p": 0.024}, "isotropic_a_MHz": {"HSE06": -4.07, "DD-PBE0": -3.29, "r²SCAN": -4.42, "PBEsol": -3.32, "PBEsol on the mesh": -2.83}, "axial_b_MHz": {"HSE06": -1.19, "DD-PBE0": -0.99, "r²SCAN": -1.18, "PBEsol": -0.85, "PBEsol on the mesh": -0.89}, "principal_values_in_HSE06_MHz": [-6.44, -2.92, -2.84], "axis_of_b_in_HSE06": "0.66 -0.53 0.53"}, {"nucleus": "⁷³Ge", "count": 6, "place_Å": "-3.72 4.74 -1.92", "from_the_nearest_atom_with_the_most_spin_Å": 4.2, "neighbours": "4 Ge at 2.45 to 2.47 Å", "spin_on_each_atom": {"HSE06": 0.034, "DD-PBE0": 0.031, "r²SCAN": 0.033, "PBEsol": 0.029, "PBEsol on the mesh": 0.023}, "spin_in_its_sphere_in_HSE06": {"s": 0.002, "p": 0.02, "d": 0.001}, "isotropic_a_MHz": {"HSE06": -2.6, "DD-PBE0": -2.1, "r²SCAN": -2.9, "PBEsol": -2.15, "PBEsol on the mesh": -1.92}, "axial_b_MHz": {"HSE06": -1.06, "DD-PBE0": -0.94, "r²SCAN": -1.02, "PBEsol": -0.85, "PBEsol on the mesh": -0.61}, "principal_values_in_HSE06_MHz": [-4.72, -1.59, -1.49], "axis_of_b_in_HSE06": "0.66 -0.59 0.46"}, {"nucleus": "⁷³Ge", "count": 3, "place_Å": "-0.90 4.74 -4.74", "from_the_nearest_atom_with_the_most_spin_Å": 4.19, "neighbours": "4 Ge at 2.45 to 2.46 Å", "spin_on_each_atom": {"HSE06": 0.021, "DD-PBE0": 0.02, "r²SCAN": 0.021, "PBEsol": 0.019, "PBEsol on the mesh": 0.019}, "spin_in_its_sphere_in_HSE06": {"s": 0.002, "p": 0.012}, "isotropic_a_MHz": {"HSE06": -2.3, "DD-PBE0": -2.1, "r²SCAN": -2.44, "PBEsol": -2.14, "PBEsol on the mesh": -1.44}, "axial_b_MHz": {"HSE06": -0.66, "DD-PBE0": -0.61, "r²SCAN": -0.66, "PBEsol": -0.55, "PBEsol on the mesh": -0.5}, "principal_values_in_HSE06_MHz": [-3.61, -1.67, -1.61], "axis_of_b_in_HSE06": "0.66 -0.53 0.53"}], "agreement_between_methods": {"about": "Each is against HSE06. The overlap is 1 − Σ|s − s′|/Σ(|s| + |s′|) over all atoms, and is 1 where their spins are the same. The counts and the mean are over the shells above that have a principal value of 5 MHz or more in HSE06, and the mean is of the changes' sizes, in the principal value whose axis lies nearest to that of HSE06's largest.", "DD-PBE0": {"overlap_of_the_atoms'_spins": 0.9, "shells_with_the_same_sign_of_a": "4 of 4", "same_strongest_shell": true, "mean_change_in_the_largest_principal_value_percent": 30}, "r²SCAN": {"overlap_of_the_atoms'_spins": 0.94, "shells_with_the_same_sign_of_a": "4 of 4", "same_strongest_shell": false, "mean_change_in_the_largest_principal_value_percent": 111}, "PBEsol": {"overlap_of_the_atoms'_spins": 0.83, "shells_with_the_same_sign_of_a": "3 of 4", "same_strongest_shell": true, "mean_change_in_the_largest_principal_value_percent": 52}}, "host_crystal": {"space_group": "Fd-3m", "primitive_cell_Å": ["0.0000 2.8289 -2.8289", "-2.8285 -2.8288 0.0000", "0.0000 2.8289 2.8289"], "supercell_matrix": [[3, 6, 3], [3, 0, 3], [3, 0, -3]], "nearest_image_Å": 17}, "run_times": ["a rough start in PBEsol or PBEsol+U, an HSE06 relaxation, and the couplings in HSE06 and then in the three other methods, and in PBEsol on a mesh, in VASP (215 atoms): 16,572 s on 32 vCPUs (AMD EPYC).", "a rough start in PBEsol or PBEsol+U and an HSE06 relaxation of the other state, in VASP (215 atoms): 30,694 s on 32 vCPUs (AMD EPYC)."]}